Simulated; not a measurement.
{"formula": "Ba2CrO4", "space_group": "P2_1/m", "property": "relaxed structure and formation energy", "method": {"name": "r²SCAN+U (U = 1 eV on Cr)", "program": "dft", "known_error": "On oxides and halides with a U in our tests, it missed measured formation enthalpies by 0.03 eV per atom and volumes by 1% on average. Its competing phases and elements may have used any of our builds. Put on one zero, their energies agreed within 0.13 meV per atom in nine of ten, but about one magnetic run in fifty ended in another state."}, "notes": ["A learned potential took the relaxation's first steps, and DFT finished it. No distortion of lower symmetry was looked for, except any that an order of spins or orbitals brings, so the crystal may be unstable against one.", "The hull is built from a list of measured and predicted phases of these elements, in the same method. Most of those were relaxed by a learned potential and then loosely by DFT, which in a few left the potential's cell as it was.", "The energies of the metals with a U, and of O₂, F₂ and Cl₂, each have a shift that is fitted to measured formation enthalpies.", "A label such as Ba1 counts that element's sites, in the structure's order.", "The formation energy is relative to bcc Ba, Cr's fitted energy and O₂'s fitted energy.", "In our tests on oxides, the gap in r²SCAN with a U missed measured ones by 0.5 eV on average, and was about as often too wide as too narrow.", "r²SCAN+U can choose the wrong magnetic order, or give one to a crystal that really has none."], "caution": "Some of these results are doubtful; see the notes after them.", "structure": {"cell": {"a": 5.534, "b": 5.999, "c": 7.559, "beta": 106.63}, "sites": [["Ba", "2e", 0.1264, 0.25, 0.1155], ["Ba", "2e", 0.7939, 0.25, 0.5021], ["Cr", "2e", 0.3773, 0.25, 0.7445], ["O", "2e", 0.3015, 0.25, 0.4925], ["O", "2e", 0.7078, 0.25, 0.8279], ["O", "4f", 0.2093, 0.0178, 0.7893]], "relaxed_in": "r²SCAN+U (U = 1 eV on Cr)", "before_relaxation": {"source": "a calculated one from the Alexandria database", "space_group": "P2_1/m", "cell": {"a": 5.669, "b": 6.197, "c": 7.59, "beta": 106.2}, "sites": [["Ba", "2e", 0.1112, 0.25, 0.1144], ["Ba", "2e", 0.7919, 0.25, 0.504], ["Cr", "2e", 0.3684, 0.25, 0.7395], ["O", "2e", 0.3025, 0.25, 0.4864], ["O", "2e", 0.6941, 0.25, 0.83], ["O", "4f", 0.1931, 0.0227, 0.7819]]}}, "values": {"formation_energy_eV_per_atom": -2.697, "energy_above_hull_meV_per_atom": 76, "band_gap_eV": 1.91, "gap_is_direct": false, "least_direct_gap_eV": 1.92, "density_g_per_cm3": 5.4, "volume_Å3_per_atom": 17.18, "magnetic_order": "antiferromagnetic", "kind_of_order_is_decided_in_this_method": false, "net_moment_μB_per_formula_unit": 0.0, "dimensions_of_bonding": 3, "is_polar": false, "nearest_neighbours_Å": {"Cr–O": 1.76, "Ba–O": 2.64}, "neighbours": {"Ba1": "8 O at 2.69 to 3.13 Å", "Ba2": "9 O at 2.64 to 3.05 Å", "Cr": "4 O (3 at 1.76 and 1 at 1.83 Å) [CrO₄ tetrahedron, angles 103 to 119°]", "O1": "1 Cr at 1.83 Å and 5 Ba at 2.71 to 3.05 Å", "O2": "1 Cr at 1.76 Å and 4 Ba (1 at 2.64, 1 at 2.69 and 2 at 3.13 Å)", "O3": "1 Cr at 1.76 Å and 4 Ba at 2.70 to 3.01 Å"}, "shortest_distances_of_other_pairs_Å": {"Ba–Cr": 3.22, "Ba–Ba": 3.55}, "lowest_mixture_of_other_formulas": [{"formula": "Ba3CrO5", "space_group": "I4/mcm", "share_of_atoms": 0.593, "formation_energy_eV_per_atom": -2.796, "structure_is_from": "the Materials Project"}, {"formula": "Ba5Cr5O14", "space_group": "P-3m1", "share_of_atoms": 0.264, "formation_energy_eV_per_atom": -2.68, "structure_is_from": "the Materials Project"}, {"formula": "Ba3Cr2O8", "space_group": "C2", "share_of_atoms": 0.143, "formation_energy_eV_per_atom": -2.686, "structure_is_from": "the Materials Project"}], "energy_above_that_mixture_meV_per_atom": 52}, "measured": ["Measured on Ba2CrO4 (Pna21): volume 16.76 Å³/atom (diffraction)."], "notes_on_the_results": {"notes": ["The lowest orders that were compared lie within 1 meV per magnetic atom of each other, so in this method the crystal would order only below about 10 K, if at all, unless other pairs of spins couple more strongly.", "Through its 8 O, Ba1 shares faces with 6 Ba, an edge with 1 Cr, and corners with 5 Ba and 6 Cr. Through its 9 O, Ba2 shares faces with 6 Ba and 1 Cr, edges with 2 Ba and 3 Cr, and corners with 7 Ba. Through its 4 O, Cr shares a face with 1 Ba, edges with 4 Ba, and corners with 6 Ba.", "The crystal lies 76 meV per atom above another structure of this formula, one from the Materials Project in space group Pnma. That structure has a formation energy of −2.773 eV per atom and 16.9 Å³ per atom, and is listed with 28 atoms in its primitive cell. On its own mesh of k-points, that structure's gap is 1.9 eV in r²SCAN+U (a full calculation may find another magnetic order, and a gap that differs by about 1 eV). The Materials Project or the COD lists a sample in that space group.", "The magnetic order is undecided, since the lowest states are too close to rank with confidence.", "The gap depends on the order: in r²SCAN+U and on the same k-points, another state, with a net moment of 2.0 μB per formula unit, has a gap that is 0.11 eV narrower.", "Occupations of the d shells' natural orbitals, out of 1 for each spin, with U = 1 eV on Cr: Cr, majority 0.97 × 2, 0.39, 0.38, 0.34 and minority 0.32, 0.31, 0.29, 0.21, 0.19.", "The electrons with a U may settle in several states, and this is the lowest that a search found in this cell.", "The band gap is indirect, from the zone-boundary point k = (0.5, 0.5, 0) to the zone-boundary point k = (0.5, 0.5, −0.5). The least direct gap lies at the zone-boundary point k = (0.5, 0.5, −0.5). Here k is in the reciprocal axes of the conventional cell."]}, "run_times": {"relaxation_and_ground_state": ["The learned potential PET-OMat, first guess at the structure, which DFT may not use (14 atoms): 7 s on 4 vCPUs (AMD EPYC).", "r²SCAN+U single point, 15 runs: from 9 s (14 atoms, 24 k-points, light settings) to 25 s (28 atoms, 16 k-points, spin-polarised, light settings) on 4 vCPUs (Intel Xeon), summing to 4.3 min.", "r²SCAN+U single point, 4 runs (spin-polarised): from 7 s (28 atoms, 12 k-points, light settings) to 26 s (14 atoms, 160 k-points) on 16 vCPUs (Intel Xeon), summing to 61 s.", "r²SCAN+U search for the lowest filling of the orbitals, 2 runs (14 atoms, 12 k-points, spin-polarised, light settings): 16 to 32 s each on 4 vCPUs (Intel Xeon).", "r²SCAN+U relaxation (14 atoms, 40 k-points, spin-polarised, 6 steps): 13 s on 16 vCPUs (Intel Xeon).", "r²SCAN+U single point with band energies, 2 runs (14 atoms, 160 k-points, spin-polarised): 31 s (bands at 21 k-points) and 42 s (bands at 104 k-points) on 16 vCPUs (Intel Xeon).", "Together these used 60 vCPU-minutes."]}}